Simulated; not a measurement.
{"formula": "Sc5ZrRh6", "space_group": "Cmmm", "property": "electric field gradients and quadrupole couplings", "method": {"name": "r²SCAN", "program": "dft", "known_error": "In our tests on 74 crystals, 83 quadrupole couplings of various elements lay typically 10% from the measured ones, and within 25% four times in five, though small ones can be far off."}, "notes": ["The gradients are for atoms at rest. Vzz is the tensor's principal value of largest size. A coupling is the size of eQVzz/h, for the isotope's tabulated quadrupole moment Q (Stone, IAEA, INDC(NDS)-0833, 2021). A site's number counts its element's sites in the structure's order."], "caution": "Some of these results are doubtful; see the notes after them.", "values": {"sites": {"Sc1": {"Vzz_1e21_V_per_m2": 0.35, "asymmetry": 0.1, "Vzz_axis": "along a", "isotope": "45Sc", "quadrupole_coupling_size_MHz": 1.86, "highest_NQR_line_MHz": 0.398}, "Sc2": {"Vzz_1e21_V_per_m2": 0.17, "asymmetry": 0.14, "Vzz_axis": "along b", "isotope": "45Sc", "quadrupole_coupling_size_MHz": 0.921, "highest_NQR_line_MHz": 0.197}, "Sc3": {"Vzz_1e21_V_per_m2": 0.03}, "Zr": {"Vzz_1e21_V_per_m2": null}, "Rh1": {"Vzz_1e21_V_per_m2": -0.97, "asymmetry": 0.33}, "Rh2": {"Vzz_1e21_V_per_m2": null}}}, "structure": {"cell": {"a": 4.559, "b": 13.674, "c": 6.464}, "sites": [["Sc", "2a", 0, 0, 0], ["Sc", "4i", 0, 0.3332, 0], ["Sc", "4j", 0, 0.3311, 0.5], ["Zr", "2d", 0, 0, 0.5], ["Rh", "4l", 0, 0.5, 0.2526], ["Rh", "8n", 0, 0.1653, 0.25]], "relaxed_in": "r²SCAN", "starting_structure": "a calculated one from the Alexandria database"}, "ground_state": {"method": "r²SCAN", "program": "dft", "energy_above_hull_meV_per_atom": 8, "magnetic_order": "none"}, "notes_on_the_results": {"notes": ["In 10²¹ V/m², Vzz comes out as +0.05 (asymmetry 0.81) at Zr and +0.73 (asymmetry 0.43) at Rh2. That isn't given as a value, since it changes much with the k-points.", "At Sc1, a coarser mesh of k-points changes the gradient by 5%.", "At Sc2, a coarser mesh of k-points changes the gradient by 18%.", "At Sc3, a coarser mesh of k-points changes the gradient by 94%.", "At Rh1, a coarser mesh of k-points may change the gradient by up to a quarter, or by 0.04 × 10²¹ V/m² where it is small.", "At Sc3 the asymmetry comes out as 0.99, and 45Sc's coupling and highest NQR line as 0.165 and 0.032 MHz. Only Vzz is given as a value, and it shows only that the gradient is near zero, since in a metal so small a one may be mostly the k-mesh's noise.", "Where the asymmetry is near 1, Vzz's sign and axis say little."]}, "run_times": {"this_property": ["r²SCAN single point with electric field gradients (12 atoms, 960 k-points): 19 s on 16 vCPUs (AMD EPYC).", "r²SCAN single point with electric field gradients (12 atoms, 432 k-points): 40 s on 4 vCPUs (Intel Xeon).", "Together these used 7.7 vCPU-minutes."]}}